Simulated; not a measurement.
{"formula": "MnNiCu2", "space_group": "I-4m2", "property": "plasma frequency and Fermi velocity", "method": {"name": "r²SCAN", "program": "The DFT code and BoltzTraP2 26.3.1", "known_error": "In our tests on 28 metals, its plasma frequencies missed the measured ones by 13% in the median and were mostly too high, most of all in the magnets Fe and FeSn, at 1.7 and 2.6 times the measured."}, "notes": ["BoltzTraP2 interpolated the bands from 380 irreducible k-points. The sums over the Fermi surface are at 300 K, without spin–orbit coupling. The plasma frequency is Drude's, unscreened. All electrons are taken to have one mean free path λ, which isn't calculated. Correlations that make electrons heavier are left out.", "These are the figures of the magnetic order that is given, and can change much with that order.", "The remaining notes are on the crystal's structure and ground state.", "r²SCAN can give a metal moments that are too large, or that the real one lacks, and can choose the wrong order."], "caution": "The crystal's structure or ground state is in some doubt; see the notes after the results.", "structure": {"cell": {"a": 3.632, "c": 7.152}, "sites": [["Mn", "2a", 0, 0, 0], ["Ni", "2c", 0, 0.5, 0.25], ["Cu", "2b", 0, 0, 0.5], ["Cu", "2d", 0, 0.5, 0.75]], "relaxed_in": "r²SCAN", "starting_structure": "a calculated one from the Alexandria database"}, "values": {"plasma_frequency_eV": 6.34, "rms_fermi_velocity_1e5_m_per_s": 7.09, "resistivity_times_mean_free_path_1e-16_ohm_m2": 9.47, "lowest_plasma_frequency_eV": 5.99, "highest_plasma_frequency_eV": 6.99, "resistivity_times_mean_free_path_along_best_axis_1e-16_ohm_m2": 7.23, "resistivity_times_mean_free_path_along_worst_axis_1e-16_ohm_m2": 11.2, "spin_polarisation_of_current_percent": 52}, "ground_state": {"method": "r²SCAN", "program": "dft", "energy_above_hull_meV_per_atom": 65, "magnetic_order": "ferromagnetic", "kind_of_order_is_decided_in_this_method": false}, "notes_on_the_results": {"notes": ["The plasma frequency is 5.99 eV in the ab plane and 6.99 along c, with a root mean square of 6.34.", "The resistivity times λ is 11.2 × 10⁻¹⁶ Ω m² in the ab plane and 7.23 along c, with a harmonic mean of 9.47.", "The mean plasma frequency is 5.52 eV for the majority spin and 3.12 eV for the minority spin, which add in squares. In these sums the two spins have 0.16 and 0.20 states per eV and atom, with root-mean-square velocities of 9.29 and 4.66 × 10⁵ m/s. With one relaxation time, the current's spin polarisation is 52%, in favour of the majority spin.", "The remaining notes are on the crystal's structure and ground state.", "The magnetic order is undecided, since the lowest states are too close to rank with confidence."]}, "run_times": {"this_property": ["r²SCAN single point with band energies, 3 runs (4 atoms, 4,500 k-points, spin-polarised): from 17 s (bands at 153 k-points) to 27 s (bands at 380 k-points) on 16 vCPUs, summing to 62 s.", "BoltzTraP2, band interpolation and Boltzmann transport, 2 runs (4 atoms, 7 bands): 16 s (153 irreducible k-points) and 18 s (380 irreducible k-points) on 4 vCPUs (AMD EPYC).", "Together these used 19 vCPU-minutes."]}}